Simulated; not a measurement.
{"formula": "In3GaO6", "space_group": "Cmc2_1", "property": "lattice thermal conductivity", "of": {"temperature_K": 300}, "method": {"name": "harmonic phonons by finite displacements in r²SCAN", "program": "Our DFT code for the forces and phonopy 4.13 for the interpolation, with our own scripts for the force constants and sums", "known_error": "In our tests of r²SCAN, 11 of 136 crystals with a measured structure had an imaginary mode, and in 7 crystals whose lowest mode was at 20i to 73i cm⁻¹, VASP's lay within 9 cm⁻¹ of it."}, "notes": ["Wavevectors q are in the reciprocal axes of the conventional cell. After ≡ comes the shortest equivalent one.", "The remaining notes are on the crystal's structure and ground state.", "The gap of an oxide of Zn, Cd, In or tetravalent Sn in r²SCAN is often half the real one."], "caution": "The crystal's structure or ground state is in some doubt; see the notes after the results.", "values": {"conductivity_W_per_m_K": null}, "structure": {"cell": {"a": 8.538, "b": 10.866, "c": 5.226}, "sites": [["In", "4a", 0, 0.1008, 0], ["In", "8b", 0.1937, 0.3929, 0.0565], ["Ga", "4a", 0, 0.3061, 0.5945], ["O", "4a", 0, 0.2938, 0.2469], ["O", "4a", 0, 0.4512, 0.7831], ["O", "8b", 0.1588, 0.2278, 0.7785], ["O", "8b", 0.1634, 0.0256, 0.2713]], "relaxed_in": "r²SCAN", "starting_structure": "a calculated one from the Alexandria database"}, "ground_state": {"method": "r²SCAN", "program": "our DFT code", "energy_above_hull_meV_per_atom": 83, "magnetic_order": "none"}, "notes_on_the_results": {"notes": ["No conductivity was calculated, since the Boltzmann equation needs every phonon to be real.", "There are imaginary modes at 1 of the 6 wavevectors that were calculated. The lowest calculated mode is 72i cm⁻¹ at the zone-boundary point q = (1, 0, 0) ≡ (0, 1, 0). It has 59% of its kinetic energy on In, 30% on O and 11% on Ga. O moves furthest. So the crystal would distort at 0 K, unless zero-point motion prevents it. Heat can make such a structure stable, which harmonic phonons can't show.", "The remaining notes are on the crystal's structure and ground state.", "Another structure of this formula, one from Alexandria in space group R-3, lies 64 meV per atom below the crystal."]}, "run_times": {"this_property": ["Our DFT code, r²SCAN single point (20 atoms, 128 k-points): 40 s on 4 vCPUs (AMD EPYC).", "Our DFT code, r²SCAN single point, 145 runs: from 12 s (20 atoms, 128 k-points) to 38 s (40 atoms, 64 k-points) on 16 vCPUs (AMD EPYC), summing to 64 min.", "Our DFT code, r²SCAN DFPT permittivity and Born charges with their ground state (20 atoms, 90 k-points, further k-points of its own for the field's response): 2.3 min on 16 vCPUs (AMD EPYC).", "phonopy, phonon spectrum and thermal properties from given force constants (20 atoms): 9 s on 4 vCPUs (Intel Xeon).", "phonopy, phonon density of states from given force constants (20 atoms): 3 s on 4 vCPUs (Intel Xeon).", "Together these used 18 vCPU-hours."]}}